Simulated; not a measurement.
{"formula": "HgTeCl", "space_group": "C2/m", "property": "refractive index and optical absorption", "method": {"name": "r²SCAN+rVV10 by independent particles, moved to HSE06's gap, without excitons, local fields, phonons or spin–orbit coupling", "program": "dft", "known_error": "In our tests on 54 crystals with direct gaps over 1.2 eV, it missed the refractive index measured below the gap by 3% on average, while Abbe numbers were about a quarter too high, and absorption near the edge was often only half the measured."}, "notes": ["Local fields would lower the index and the absorption most for light polarised perpendicular to its layers. In our tests on four layered semiconductors, that index less the one within the layers was 0.2 to 0.6 too high, so a large birefringence may be half the real one, and a small one many times too small or of the wrong sign. If p, d or f levels of Hg and Te form a band edge, spin–orbit coupling mixes them, which can shrink the spread between polarisations.", "The onsets share the error of HSE06's gap. In our tests on 150 semiconductors to which it gave 1 to 4 eV, HSE06 missed the measured gap by 0.3 eV on average, and was up to about 1 eV too narrow in ionic ones.", "Coordinates of k are in the reciprocal axes of the conventional cell."], "caution": "Some of these results are doubtful; see the notes after them.", "structure": {"cell": {"a": 11.507, "b": 4.602, "c": 7.063, "beta": 95.31}, "sites": [["Hg", "4i", 0.0946, 0, 0.2868], ["Te", "4i", 0.3842, 0, 0.9228], ["Cl", "4i", 0.1415, 0, 0.6461]], "relaxed_in": "r²SCAN+rVV10", "starting_structure": "a calculated one from the Alexandria database"}, "values": {"refractive_index_at_long_wavelengths": 2.69, "electronic_permittivity": 7.35, "refractive_index_at_589_nm": 3.06, "refractive_index_at_589_nm_by_polarisation": {"at 39° from c": 2.57, "at 45° from a": 3.02, "along b": 3.6}, "birefringence_at_long_wavelengths": 0.718, "birefringence_at_589_nm": 1.026, "abbe_number": null, "onset_of_direct_absorption_at_1_per_μm_eV": 1.57, "onset_above_band_gap_eV": 0.31, "onset_of_direct_absorption_at_10_per_μm_eV": 2.38, "direct_absorption_at_589_nm_per_μm": 5.7, "efficiency_of_an_ideal_solar_cell_0.5_μm_thick_by_direct_absorption_percent": 23.2}, "ground_state": {"method": "r²SCAN+rVV10", "program": "dft", "energy_above_hull_meV_per_atom": 48, "magnetic_order": "none"}, "notes_on_the_results": {"notes": ["Every transition is moved up by 0.45 eV, which makes the least direct gap 1.55 eV, as in HSE06. The band gap in HSE06 is 1.26 eV, and without phonons nothing is absorbed between the two.", "The transition across r²SCAN+rVV10's least direct gap, at a point near k = (0.66, 0, 0.15), is allowed: its Kane energy 2|p|²/m is 2.69 eV, as a mean over polarisations.", "Some polarisation reaches 1 per μm at 1.55 eV, and at 2.46 eV all of them do, a spread of 0.91 eV. The first polarisation lies along b and the last along a, 90° apart.", "Up to 9 eV, the mean ε₂, smoothed by 0.1 eV, has peaks of 12 at 3.8 eV and 5.4 at 7.9 eV.", "Light of 589 nm lies above the direct gap, so the index there is the real part of a complex one, which we haven't tested and which can change fast with the wavelength. The mean index rises by 0.1638 from 656 to 486 nm, for an Abbe number of 12.6, which doesn't count, since the crystal absorbs at or near those wavelengths.", "The mean indices, the absorption, its onsets and the efficiency are from n and k averaged over the three principal polarisations, whose permittivities are the eigenvalues of the complex tensor. The electronic permittivity is the mean of those eigenvalues in the static limit, and so needn't be the mean index squared. At 589 nm the three polarisations have indices of 2.57, 3.02 and 3.60, and coefficients 4πk/λ of 0.44, 0.21 and 17 per μm. The onsets that are given for single polarisations are for linear ones, which needn't be these. Where the polarisations differ much, a real film or powder can be far from their mean, depending on its grains' size and orientation.", "Sunlight (AM1.5G) offers 37.2 mA/cm² above the band gap of 1.26 eV, of which a film 500 nm thick on a mirror, with no reflection at its front, absorbs 26.4 by direct transitions. With only the radiative loss of a perfect absorber with that gap, a film's efficiency would be 23.2%.", "The remaining notes are on the crystal's structure and ground state.", "The crystal's relaxation began in space group P-1 with 6 atoms in the primitive cell, and ended within 0.03 Å of the higher symmetry of space group C2/m.", "At its size, the gap in r²SCAN+rVV10 is typically 20 to 40% too narrow, by our tests, and can be under half the real one."]}, "run_times": {"this_property": ["HSE06 single point with band energies (6 atoms, 90 k-points, bands at 6 k-points): 15 s on 16 vCPUs (AMD EPYC).", "r²SCAN+rVV10 single point with independent-particle optics (6 atoms, 192 k-points, 77 bands, k·p interpolation between the k-points): 37 s on 16 vCPUs (Intel Xeon).", "r²SCAN+rVV10 single point with independent-particle optics (6 atoms, 192 k-points, 1 k-point for the optics, 11 empty bands): 14 s on 16 vCPUs (Intel Xeon).", "Together these used 18 vCPU-minutes."]}}